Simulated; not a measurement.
{"formula": "Sc3Ru2Ge3", "space_group": "Cmcm", "property": "relaxed structure and formation energy", "method": {"name": "r²SCAN", "program": "dft", "known_error": "On alloys and other crystals with few anions or none in our tests, it missed measured formation enthalpies by 0.05 eV per atom and volumes by 1.5% on average. Its competing phases and elements may have used any of our builds. Put on one zero, their energies agreed within 0.13 meV per atom in nine of ten, but about one magnetic run in fifty ended in another state."}, "notes": ["A learned potential took the relaxation's first steps, and DFT finished it. No distortion of lower symmetry was looked for, except any that an order of spins or orbitals brings, so the crystal may be unstable against one.", "The hull is built from a list of measured and predicted phases of these elements, in the same method. Most of those were relaxed by a learned potential and then loosely by DFT, which in a few left the potential's cell as it was.", "In our tests the cohesive energies of 22 transition metals missed by 0.4 eV per atom on average, and a compound carries its elements' errors in proportion.", "The states at the Fermi level are averaged over about 0.1 eV.", "A label such as Sc1 counts that element's sites, in the structure's order.", "The formation energy is relative to hcp Sc (ferromagnetic in r²SCAN, unlike the real metal; the moments lower that metal by about 40 meV per Sc atom), hcp Ru and diamond Ge.", "Our list of phases has no other structure of this formula, so none was compared."], "values": {"formation_energy_eV_per_atom": -0.813, "energy_above_hull_meV_per_atom": 48, "cohesive_energy_eV_per_atom": 5.35, "band_gap_eV": 0.0, "states_at_fermi_level_per_eV_per_atom": 0.37, "unenhanced_sommerfeld_coefficient_mJ_per_K2_per_mol_of_atoms": 0.88, "density_g_per_cm3": 6.52, "volume_Å3_per_atom": 17.68, "magnetic_order": "none", "dimensions_of_bonding": 3, "is_polar": false, "nearest_neighbours_Å": {"Ru–Ge": 2.39, "Sc–Ge": 2.78}, "neighbours": {"Sc1": "5 Ge (2 at 2.78, 2 at 2.85 and 1 at 3.20 Å), 4 Ru at 3.09 Å and 6 Sc (2 at 3.32 and 4 at 3.64 Å)", "Sc2": "6 Ge (2 at 2.87, 2 at 2.94 and 2 at 2.99 Å), 4 Ru (1 at 2.96, 2 at 3.00 and 1 at 3.05 Å) and 5 Sc at 3.32 to 3.64 Å [1 more Ge at 3.35 Å]", "Ru": "4 Ge (2 at 2.39, 1 at 2.47 and 1 at 2.57 Å), 6 Sc at 2.96 to 3.09 Å and 2 Ru at 3.12 Å", "Ge1": "2 Ru at 2.57 Å (118° apart) and 7 Sc (2 at 2.85, 4 at 2.87 and 1 at 3.20 Å)", "Ge2": "3 Ru (2 at 2.39 and 1 at 2.47 Å), 1 Ge at 2.56 Å and 5 Sc (1 at 2.78, 2 at 2.94 and 2 at 2.99 Å)"}, "lowest_mixture_of_other_formulas": [{"formula": "ScRuGe", "space_group": "P-62m", "share_of_atoms": 0.75, "formation_energy_eV_per_atom": -0.849, "structure_is_from": "the Materials Project"}, {"formula": "ScGe", "space_group": "Cmcm", "share_of_atoms": 0.25, "formation_energy_eV_per_atom": -0.895, "structure_is_from": "the Materials Project"}], "energy_above_that_mixture_meV_per_atom": 48}, "structure": {"cell": {"a": 4.128, "b": 10.341, "c": 13.252}, "sites": [["Sc", "4c", 0, 0.1527, 0.25], ["Sc", "8f", 0, 0.422, 0.113], ["Ru", "8f", 0, 0.2856, 0.5838], ["Ge", "4c", 0, 0.8429, 0.25], ["Ge", "8f", 0, 0.1109, 0.0429]], "relaxed_in": "r²SCAN", "before_relaxation": {"source": "a guess, made by putting other elements into another crystal's structure, and relaxing or resizing it with learned potentials", "space_group": "Cmcm", "cell": {"a": 4.127, "b": 10.322, "c": 13.343}, "sites": [["Sc", "4c", 0, 0.1517, 0.25], ["Sc", "8f", 0, 0.4202, 0.1119], ["Ru", "8f", 0, 0.2833, 0.5845], ["Ge", "4c", 0, 0.8422, 0.25], ["Ge", "8f", 0, 0.1111, 0.0436]]}}, "notes_on_the_results": {"notes": ["The relaxed crystal is itself among the listed phases, one built by analogy with a form of Lu₃Ru₂Ge₃.", "No lower state came from starting with parallel or opposed spins."]}, "run_times": {"relaxation_and_ground_state": ["The learned potential PET-MAD, first guess at the structure, which DFT may not use (16 atoms): 13 s on 4 vCPUs (AMD EPYC).", "r²SCAN single point, 2 runs (16 atoms): 35 s (40 k-points, spin-polarised) and 37 s (180 k-points, light settings) on 4 vCPUs (Intel Xeon).", "r²SCAN single point, 9 runs: from 10 s (16 atoms, 180 k-points, spin-polarised, light settings) to 80 s (32 atoms, 90 k-points, spin-polarised, light settings) on 16 vCPUs, summing to 4.5 min.", "r²SCAN relaxation (16 atoms, 180 k-points, 6 steps): 44 s on 16 vCPUs (Intel Xeon).", "r²SCAN single point with band energies (16 atoms, 160 k-points, bands at 147 k-points): 45 s on 16 vCPUs (Intel Xeon).", "Together these used 1.7 vCPU-hours."]}}